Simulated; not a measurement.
{"formula": "BaAu2Sb2", "space_group": "P2_1/m", "property": "relaxed structure and formation energy", "method": {"name": "r²SCAN+rVV10", "program": "dft", "known_error": "On compounds with a large volume per atom in our tests, it missed measured formation enthalpies by 0.06 eV per atom and volumes by 1.7% on average. Its competing phases and elements may have used one too. Put on one zero, their energies agreed within 0.13 meV per atom in nine of ten, but about one magnetic run in fifty ended in another state."}, "notes": ["A learned potential took the relaxation's first steps, and DFT finished it. No distortion of lower symmetry was looked for, except any that an order of spins or orbitals brings, so the crystal may be unstable against one.", "The values with spin–orbit coupling rest on a further run, with no atom moved. All the others leave it out.", "The hull is built from a list of measured and predicted phases of these elements, in the same method. Most of those were relaxed by a learned potential and then loosely by DFT, which in a few left the potential's cell as it was.", "In our tests the cohesive energies of 22 transition metals missed by 0.4 eV per atom on average, and a compound carries its elements' errors in proportion.", "The states at the Fermi level are averaged over about 0.1 eV.", "A label such as Au1 counts that element's sites, in the structure's order.", "The formation energy is relative to bcc Ba, fcc Au and rhombohedral Sb."], "structure": {"cell": {"a": 4.938, "b": 4.844, "c": 10.983, "beta": 90.99}, "sites": [["Ba", "2e", 0.2392, 0.25, 0.2442], ["Au", "2e", 0.2488, 0.25, 0.6301], ["Au", "2e", 0.8093, 0.25, 0.0019], ["Sb", "2e", 0.3029, 0.25, 0.8764], ["Sb", "2e", 0.7478, 0.25, 0.5007]], "relaxed_in": "r²SCAN+rVV10", "before_relaxation": {"source": "a calculated one from the Materials Project", "space_group": "P2_1/m", "cell": {"a": 5.007, "b": 4.851, "c": 11.052, "beta": 91.03}, "sites": [["Ba", "2e", 0.2404, 0.25, 0.2445], ["Au", "2e", 0.248, 0.25, 0.63], ["Au", "2e", 0.8056, 0.25, 0.001], ["Sb", "2e", 0.2998, 0.25, 0.8767], ["Sb", "2e", 0.7477, 0.25, 0.503]]}}, "values": {"formation_energy_eV_per_atom": -0.668, "energy_above_hull_meV_per_atom": 0, "cohesive_energy_eV_per_atom": 3.76, "band_gap_eV": 0.0, "states_at_fermi_level_per_eV_per_atom": 0.37, "unenhanced_sommerfeld_coefficient_mJ_per_K2_per_mol_of_atoms": 0.86, "density_g_per_cm3": 9.8, "volume_Å3_per_atom": 26.27, "magnetic_order": "none", "formation_energy_with_spin_orbit_eV_per_atom": -0.672, "band_gap_with_spin_orbit_eV": 0.0, "states_at_fermi_level_with_spin_orbit_per_eV_per_atom": 0.37, "dimensions_of_bonding": 3, "is_polar": false, "nearest_neighbours_Å": {"Au–Sb": 2.71, "Ba–Au": 3.38}, "neighbours": {"Ba": "8 Au at 3.38 to 3.91 Å and 8 Sb at 3.58 to 3.83 Å [1 more Sb at 4.06 Å]", "Au1": "5 Sb at 2.71 to 2.87 Å and 4 Ba (2 at 3.70 and 2 at 3.75 Å)", "Au2": "4 Sb (1 at 2.82 and 3 at 2.83 Å), 2 Au at 3.07 Å and 4 Ba (1 at 3.38, 2 at 3.63 and 1 at 3.91 Å) [2 more Au at 3.90 Å]", "Sb1": "5 Au (1 at 2.71, 1 at 2.82 and 3 at 2.83 Å) and 4 Ba (2 at 3.58 and 2 at 3.83 Å) [1 more Ba at 4.06 Å]", "Sb2": "4 Au (2 at 2.82, 1 at 2.83 and 1 at 2.87 Å), 4 Sb (2 at 3.44 and 2 at 3.47 Å) and 4 Ba (2 at 3.70, 1 at 3.74 and 1 at 3.75 Å) [distorted cuboctahedron]"}, "lowest_mixture_of_other_formulas": [{"formula": "BaAuSb", "space_group": "P6_3/mmc", "share_of_atoms": 0.6, "formation_energy_eV_per_atom": -1.061, "structure_is_from": "the Materials Project"}, {"formula": "AuSb2", "space_group": "Pa-3", "share_of_atoms": 0.3, "formation_energy_eV_per_atom": -0.055, "structure_is_from": "the Materials Project"}, {"formula": "Au", "share_of_atoms": 0.1}], "energy_above_that_mixture_meV_per_atom": -15}, "notes_on_the_results": {"notes": ["Another structure of this formula, one built by analogy with a form of BaCu₂Sb₂, in space group P4/nmm, lies 6 meV per atom above the crystal.", "The relaxed crystal is itself among the listed phases, one from the Materials Project, and the Materials Project or the COD lists a sample in its space group.", "No lower state came from starting with parallel spins."]}, "run_times": {"relaxation_and_ground_state": ["r²SCAN+rVV10 single point, 2 runs (10 atoms): 13 s (32 k-points, spin-polarised) and 16 s (120 k-points, light settings) on 4 vCPUs (AMD EPYC).", "r²SCAN+rVV10 single point, 3 runs (10 atoms): from 9 s (120 k-points, spin-polarised, light settings) to 14 s (360 k-points) on 16 vCPUs (AMD EPYC), summing to 35 s.", "r²SCAN+rVV10 relaxation, 2 runs (10 atoms): 20 s (144 k-points, 6 steps) and 26 s (360 k-points, 5 steps) on 16 vCPUs (AMD EPYC).", "r²SCAN+rVV10 single point with band energies (10 atoms, 168 k-points, bands at 244 k-points): 17 s on 16 vCPUs (AMD EPYC).", "r²SCAN+rVV10 single point with density of states (10 atoms, 72 k-points, 576-point k-mesh for the density of states): 21 s on 16 vCPUs (AMD EPYC).", "r²SCAN+rVV10+SOC single point with density of states (10 atoms, 72 k-points, 576-point k-mesh for the density of states): 67 s on 16 vCPUs (AMD EPYC).", "Together these used 52 vCPU-minutes."]}}